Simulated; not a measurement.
{"formula": "BiFeO3", "space_group": "Cc", "property": "the elastic constants, and the bulk, shear and Young's moduli", "method": {"name": "small strains, starting from the crystal as relaxed in BLYP", "program": "our DFT code", "run_in": "BLYP", "as_run": ["Our DFT code strained the relaxed crystal, in BLYP."], "by_quantity": ["elastic constant C₁₁, elastic constant C₁₂, elastic constant C₁₃, elastic constant C₃₃: BLYP; from a calculation that gave no moduli", "elastic constant C₄₄, elastic constant C₆₆: BLYP; in the listed cell's axes, as a mean over any domains of the calculated Cc structure; from a calculation that gave no moduli"], "in_general": "The cell is strained slightly along each independent direction, its atoms are relaxed, and the elastic constants are read from the stresses, in the ground state's own method and magnetic order. The moduli are Hill's means for a dense polycrystal at 0 K. They say how a perfect crystal gives at first, and nothing of when it yields or breaks. Our DFT code, VASP or ABINIT gives the forces and stresses, and our own scripts fit the constants to them. Outside our DFT code they also relax the atoms, and they correct VASP's stress for its cutoff."}, "notes": ["Our DFT code strained the relaxed crystal, in BLYP."], "structure": {"cell": {"a": 9.742, "b": 5.784, "c": 5.935, "beta": 125.6}, "sites": [["Bi", "4a", 0, 0.2454, 0], ["Fe", "4a", 0.2196, 0.2538, 0.6585], ["O", "4a", 0.1594, 0.025, 0.8272], ["O", "4a", 0.2381, 0.4566, 0.3414], ["O", "4a", 0.4596, 0.1801, 0.8341]], "relaxed_in": "BLYP", "starting_structure": "a measured one from the Crystallography Open Database"}, "values": {"bulk_modulus_in_GPa": null, "shear_modulus_in_GPa": null, "Young's_modulus_in_GPa": null}, "notes_on_the_results": {"notes": ["Elastic constants in GPa (atoms relaxed under strains of about 1%, x along a and y in the plane of a and b): C₁₁ = 172, C₁₂ = 75.7, C₁₃ = 25.6, C₂₂ = 146, C₂₃ = 12.7, C₃₃ = 99.6, C₄₄ = 9.4, C₅₅ = 21.6, C₆₆ = 36.6, C₁₅ = −1.5, C₂₅ = 39.9, C₃₅ = 14.7, C₄₆ = 32.8.", "The crystal is mechanically unstable, and has no moduli: a strain in the proportions ε₄ = 1, ε₆ = −0.7 lowers its energy."], "on_the_method": {"caveats": ["The crystal is mechanically unstable, and has no moduli: a strain in the proportions ε₄ = 1, ε₆ = −0.7 lowers its energy."]}}, "run_times": {"this_calculation": ["Our DFT code, BLYP relaxation in a fixed cell for the elastic constants, 9 runs (10 atoms, 5×5×5 k-mesh, spin-polarised): from 7 s (1 step) to 48 s (5 steps) on 16 vCPUs, summing to 3.4 min."]}}